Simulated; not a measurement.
{"formula": "HfCrRh14", "space_group": "P4/mmm", "property": "orbital make-up of the electronic states", "method": {"name": "r²SCAN, with Löwdin's projections of the states", "program": "our DFT code", "known_error": "In our tests on 61 crystals, our DFT code and VASP agreed within 0.05 eV on a centre and 1 point on a share nine times in ten, but another choice of orbitals often changes a share by 10 to 60% of itself, and typically moves a centre by 0.1 eV, or by 0.3 for an early metal's d and 0.7 for a metal's p."}, "notes": ["Our DFT code projects the states on free atoms' orbitals, made orthogonal by Löwdin's method, and our own script averages over energy, so counts and shares are approximate.", "A shell's centre is the mean energy of the middle 80% of its filled states, over all its element's atoms, and its marks are the means around their 10% and 90% points. Its count includes its share of the bonds, so a formally empty shell has one too.", "Energies are from the Fermi level, and states are counted down to −12 eV, or −17 for Hf 5d and Cr 3d. A shell may have gaps between its marks, so its centre is a mean and needn't be a level. Weight in a distant band can pull a mark far out, and the centre too.", "Densities of states are of both spins, and are converged to about 5%, except beside narrow peaks and in dips. Those at the Fermi level are averaged over about 0.1 eV, so beside a steep edge they take in its tail.", "The rest of the states lies in shells that aren't named, such as most elements' outer s, or in no orbital, as between the atoms. Most metals' empty p shells aren't projected on, so their neighbours' counts and shares take in part of that weight.", "These states are calculated without spin–orbit coupling, which would split Hf 5d.", "The remaining notes are on the crystal's structure and ground state.", "r²SCAN puts the magnetic metals Cr, Fe and Co too low in energy beside many of their compounds, so one that has been made can seem unstable, most of all where that element is among its competing phases.", "r²SCAN can give a metal moments that are too large, or that the real one lacks, and can choose the wrong order."], "structure": {"cell": {"a": 5.405, "c": 7.695}, "sites": [["Hf", "1a", 0, 0, 0], ["Cr", "1c", 0.5, 0.5, 0], ["Rh", "1b", 0, 0, 0.5], ["Rh", "1d", 0.5, 0.5, 0.5], ["Rh", "2e", 0, 0.5, 0.5], ["Rh", "2f", 0, 0.5, 0], ["Rh", "8r", 0.2526, 0.2526, 0.254]], "relaxed_in": "r²SCAN", "starting_structure": "a calculated one from the Alexandria database"}, "values": {"filled_shells": {"Hf 5d": {"electrons_per_atom": 2.9, "centre_eV": -3.27, "lower_mark_eV": -5.4, "upper_mark_eV": -0.9}, "Cr 3d": {"electrons_per_atom": 4.8, "centre_eV": -2.15, "lower_mark_eV": -4.7, "upper_mark_eV": -0.5}, "Rh 4d": {"electrons_per_atom": 8.2, "centre_eV": -3.01, "lower_mark_eV": -5.3, "upper_mark_eV": -0.7}}, "states_at_the_fermi_level_per_eV_per_atom": 1.06, "mean_states_per_eV_per_atom_in_ranges_from_the_fermi_level": {"−1.5 to 0 eV": 1.26, "−0.3 to 0 eV": 1.05, "0 to 0.3 eV": 1.22, "0 to 1.5 eV": 0.9}, "shares_at_the_fermi_level_percent": {"Rh 4d": 88, "Cr 3d": 5, "Hf 5d": 2, "the rest": 5}, "states_at_the_fermi_level_per_eV_per_atom_of_its_element": {"Hf 5d": 0.29, "Cr 3d": 0.78, "Rh 4d": 1.07}}, "ground_state": {"method": "r²SCAN", "program": "our DFT code", "energy_above_hull_meV_per_atom": 31, "magnetic_order": "antiferromagnetic"}, "notes_on_the_results": {"notes": ["Within 1.5 eV of the Fermi level the density of states, per eV and atom and averaged over about 0.1 eV, is highest (1.60) at −1.25 eV. Within 1.5 eV of the Fermi level it is lowest (0.36) at +1.30 eV."]}, "run_times": {"this_property": ["Our DFT code, r²SCAN single point with density of states (32 atoms, 147 k-points, 720-point k-mesh for the density of states, spin-polarised): 4.8 min on 16 vCPUs (Intel Xeon)."]}}